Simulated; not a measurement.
{"formula": "Sr6PdP2N", "space_group": "P2_1/c", "property": "refractive index and optical absorption", "method": {"name": "r²SCAN+rVV10 by independent particles, moved to HSE06's gap, without excitons, local fields, phonons or spin–orbit coupling", "program": "dft", "known_error": "We have no test on magnets, and in our tests on 54 other crystals with direct gaps over 1.2 eV, it missed the refractive index measured below the gap by 3% on average."}, "notes": ["In a magnet one shift for all transitions is crude, and those within an ion's own shell, which colour many such crystals, are missing.", "The onsets share the error of HSE06's gap. We have no test on such magnets, and in our tests on 44 magnetic insulators of 3d metals HSE06 missed the measured gap by 0.7 eV on average.", "Coordinates of k are in the reciprocal axes of the conventional cell.", "The remaining notes are on the crystal's structure and ground state.", "r²SCAN+rVV10 can choose the wrong magnetic order, or give one to a crystal that really has none."], "caution": "The crystal's structure or ground state is in some doubt; see the notes after the results.", "structure": {"cell": {"a": 7.138, "b": 7.839, "c": 12.368, "beta": 123.81}, "sites": [["Sr", "4e", 0.1381, 0.1709, 0.4353], ["Sr", "4e", 0.2659, 0.7076, 0.4306], ["Sr", "4e", 0.4079, 0.0555, 0.2693], ["Pd", "2a", 0, 0, 0], ["P", "4e", 0.2097, 0.0925, 0.7477], ["N", "2d", 0.5, 0, 0.5]], "relaxed_in": "r²SCAN+rVV10", "starting_structure": "a calculated one from the Alexandria database"}, "values": {"refractive_index_at_long_wavelengths": 3.5, "electronic_permittivity": 12.2, "refractive_index_at_589_nm": 3.39, "refractive_index_at_589_nm_by_polarisation": {"nearly perpendicular to the bc plane": 3.21, "along b": 3.27, "at 3° from c": 3.68}, "birefringence_at_long_wavelengths": 0.269, "birefringence_at_589_nm": 0.468, "abbe_number": null, "onset_of_direct_absorption_at_1_per_μm_eV": 0.5, "onset_above_band_gap_eV": 0.12, "onset_of_direct_absorption_at_10_per_μm_eV": 0.85, "direct_absorption_at_589_nm_per_μm": 22, "efficiency_of_an_ideal_solar_cell_0.5_μm_thick_by_direct_absorption_percent": 8.3}, "ground_state": {"method": "r²SCAN+rVV10", "program": "dft", "energy_above_hull_meV_per_atom": 92, "magnetic_order": "ferromagnetic", "kind_of_order_is_decided_in_this_method": false}, "notes_on_the_results": {"notes": ["Every transition is moved up by 0.08 eV, which makes the least direct gap 0.49 eV, as in HSE06. The band gap in HSE06 is 0.38 eV, and without a phonon or the flip of a spin nothing is absorbed between the two.", "The transition across r²SCAN+rVV10's least direct gap, at a point near k = (0.29, 0.17, −0.44), is weak: its Kane energy 2|p|²/m is 0.12 eV, as a mean over polarisations. The first transition at that point whose mean Kane energy is 1 eV or more lies 1.95 eV higher.", "The polarisations' onsets lie close together: their spread, from where one reaches 1 per μm to where all do, is 0.06 eV.", "Up to 7 eV, the mean ε₂, smoothed by 0.1 eV, has peaks of 7.1 at 0.9 eV and 9.7 at 2.7 eV.", "Light of 589 nm lies above the direct gap, so the index there is the real part of a complex one, which we haven't tested and which can change fast with the wavelength. The mean index doesn't rise from 656 nm to 486, where it is 3.13 and 3.09, so it has no Abbe number.", "Sunlight (AM1.5G) offers 67.2 mA/cm² above the band gap of 0.38 eV, of which a film 500 nm thick on a mirror, with no reflection at its front, absorbs 66.3 by direct transitions. With only the radiative loss of a perfect absorber with that gap, a film's efficiency would be 8.3%.", "The remaining notes are on the crystal's structure and ground state.", "The magnetic order is undecided, since a rougher run with opposed spins, which are slight within the atomic spheres, ended near or below parallel spins and wasn't followed up.", "In r²SCAN+rVV10, a gap as narrow as this crystal's is often half the real one, or less."]}, "run_times": {"this_property": ["HSE06 single point with band energies, 3 runs (20 atoms, 12 k-points, spin-polarised): from 1.8 min (bands at 14 k-points) to 4.2 min (bands at 12 k-points) on 16 vCPUs (Intel Xeon), summing to 8.1 min.", "PBEsol+U single point (20 atoms, 4 k-points, spin-polarised): 18 s on 4 vCPUs (Intel Xeon).", "HSE06 single point (20 atoms, 12 k-points, spin-polarised): 69 s on 16 vCPUs (Intel Xeon).", "r²SCAN+rVV10 single point with independent-particle optics (20 atoms, 72 k-points, 36-point k-mesh for the optics, 266 bands, k·p interpolation between the k-points, spin-polarised): 3.5 min on 16 vCPUs (Intel Xeon).", "r²SCAN+rVV10 single point with independent-particle optics (20 atoms, 72 k-points, 1 k-point for the optics, 96 empty bands, spin-polarised): 1.8 min on 16 vCPUs (Intel Xeon).", "Together these used 3.9 vCPU-hours."]}}